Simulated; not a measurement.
{"conductor": "Hf (hcp)", "boundary": "(20-21)[1-210] symmetric tilt boundary", "disorientation_deg": 31, "series": ["The resistance of grain boundaries in Hf (hcp): symmetric tilt about [1-210]", "The resistance of grain boundaries in Hf (hcp): twins by 180° about the boundary's normal", "The resistance of the (20-21)[1-210] symmetric tilt boundary in hcp conductors"], "method": "Landauer transmission at zero bias between two semi-infinite perfect crystals, from plane-wave PAW DFT in our DFT code, in r²SCAN, PBEsol, LAK (the meta-GGA of Lebeda, Aschebrock and Kümmel) and PBEsol+SOC (with spin–orbit coupling), all on one structure. The junction's potential comes from a slab of 72 atoms, with about 15 Å or more of each crystal, k-points that span 38 Å or more, a Gaussian smearing of 0.1 eV and no search for lower electronic states. Each crystal's potential comes from a bulk run of its own. The plane waves fade out smoothly around 330 eV in r²SCAN, 300 eV in PBEsol, 570 eV in LAK and 300 eV in PBEsol+SOC. The conductance per area, G, is averaged over the electrons' energies at 300 K, with the atoms at rest, and is summed over 1,440 inequivalent k-points in r²SCAN, which the program refined. With G₁ and G₂ the perfect crystals' ballistic conductances, the specific resistance is 1/G − (1/G₁ + 1/G₂)/2, a formula that takes the arriving electrons' directions to be randomised. 1 fΩ m² is 10⁻¹⁵ Ω m². In r²SCAN, PBEsol, LAK and PBEsol+SOC we left out the program's second self-consistent run, at 300 K and on refined k-points.", "structure_found_by": "The clean boundary is flat, ordered and at 0 K. 2,066 trials on interatomic potentials, ranked by the learned potential PET-MAD, proposed its forms. r²SCAN relaxed the best in a periodic bicrystal, whose boundaries are about 13 Å apart, and this is the lowest that ended soundly, or the simplest that ties with it. It was then set between two perfect crystals at r²SCAN's lattice, which were held at the offset of that bicrystal's grains, and r²SCAN relaxed the 19 Å between them again, in a slab with about 7 Å or more of each.", "tests": "On 15 ordered grain boundaries in 11 conductors, 25 Å of each crystal in the slab changed the resistance by at most 0.5%. Relaxing a region about 10 Å thicker around each of those boundaries changed its resistance by at most 2%. As a second code, SIESTA with TBtrans repeated 200 of our smaller ordered boundaries in PBEsol, on the same structures and by the same formula. Of those, 95 had a guest, and 183 were drawn at random. It gave no result on 2 more. Our DFT code's whole resistance differed from SIESTA's by a median 1.3%, and by at most 20%.", "lab_check": "This method missed its lab check. As a share of what measured polycrystals show for each boundary crossed, which is itself uncertain by up to twofold, the median resistance of clean coincidence boundaries was about 90% in Al, 20% in Cu and 20% in Ni. Against less certain measurements it was about 50% in Au and 80% in Mo. Aluminium's coherent twin resisted 9 times as much as in its one measurement, in each of two programs. Earlier studies by this method missed too, as real boundaries in bulk metals resisted more than the calculated ones.", "results": {"r²SCAN": {"specific_resistance_fOhm_m2": 1.79, "conductance_per_fOhm_m2": 0.268, "perfect_crystal's_ballistic_conductance_per_fOhm_m2": 0.514, "percent_of_channels_reflected": 47.9, "program's_estimate_of_the_k_sum's_error_in_the_conductance_percent": 0.7}, "PBEsol": {"specific_resistance_fOhm_m2": 1.84, "conductance_per_fOhm_m2": 0.2666, "perfect_crystal's_ballistic_conductance_per_fOhm_m2": 0.524, "percent_of_channels_reflected": 49.1, "program's_estimate_of_the_k_sum's_error_in_the_conductance_percent": 0.7}, "LAK": {"specific_resistance_fOhm_m2": 1.83, "conductance_per_fOhm_m2": 0.2633, "perfect_crystal's_ballistic_conductance_per_fOhm_m2": 0.507, "percent_of_channels_reflected": 48.1, "program's_estimate_of_the_k_sum's_error_in_the_conductance_percent": 0.6}, "PBEsol+SOC": {"specific_resistance_fOhm_m2": 1.94, "conductance_per_fOhm_m2": 0.255, "perfect_crystal's_ballistic_conductance_per_fOhm_m2": 0.505, "percent_of_channels_reflected": 49.5, "program's_estimate_of_the_k_sum's_error_in_the_conductance_percent": 0.8}}, "range_across_methods_as_percent_of_their_mean": 8.3, "resistivity_that_one_such_boundary_across_a_line_every_10_nm_would_add_uOhm_cm": {"r²SCAN": 17.9, "PBEsol": 18.4, "LAK": 18.3, "PBEsol+SOC": 19.4}, "copper_calculated_likewise": {"boundary": "Σ5 (210)[001] symmetric tilt boundary", "specific_resistance_fOhm_m2": {"r²SCAN": 0.142, "PBEsol": 0.14, "LAK": 0.146}, "this_boundary's_over_that": {"r²SCAN": 13, "PBEsol": 13, "LAK": 13}}, "the_boundary": {"about": "In r²SCAN, for the clean boundary in the periodic bicrystal. A bond joins atoms within 3.84 Å. An atom is disturbed if its neighbours lie, as a root mean square, over a tenth of the shortest bond from their places in either grain.", "lattice_constants_A": [3.198, 3.198, 5.047], "energy_J_m2": 0.634, "excess_volume_A3_per_A2": -0.01, "repeat's_area_A2": 33.5, "the_boundary's_plane_is": "a glide plane", "disturbed_atoms_per_nm2": 11.9, "net_bonds_missing_per_nm2": -3.0, "shortest_distances_A": {"bicrystal": {"Hf–Hf": 2.92}, "bulk": {"Hf–Hf": 3.13}}}, "its_electrons": {"method": "r²SCAN", "percent_reflected_at_0.15_eV_below_the_Fermi_level_at_it_and_0.15_eV_above": [45, 48, 50]}, "structure": {"repeat_in_the_plane_A": [[3.1985, 0.0, 0.0], [-1.5992, 10.4662, 0.0]], "lower_crystal": {"fills_the_heights_below_A": 4.004, "vectors_A": [[-3.1985, 0.0, 0.0], [-1.5992, -10.4662, 0.0], [0.0, -4.8666, 1.3356]], "atoms_A": [["Hf", 0.4, -1.522, 5.896], ["Hf", 1.999, 1.156, 6.119]]}, "atoms_between_A": [["Hf", 0.397, 3.34, 4.559], ["Hf", 2.004, 6.014, 4.773], ["Hf", -1.203, 8.94, 5.893], ["Hf", 1.988, 1.15, 6.116], ["Hf", 2.001, 4.072, 7.243], ["Hf", 0.418, 6.74, 7.444], ["Hf", 0.389, 9.666, 8.557], ["Hf", 0.362, 1.879, 8.782], ["Hf", 0.413, 4.805, 9.922], ["Hf", -1.143, 7.45, 10.074], ["Hf", -1.25, 10.416, 11.192], ["Hf", 1.878, 2.592, 11.416], ["Hf", 0.713, 8.212, 12.647], ["Hf", -0.901, 5.584, 12.686], ["Hf", 1.498, 0.351, 14.016], ["Hf", -0.087, 2.979, 14.055], ["Hf", -0.521, 7.825, 15.286], ["Hf", 1.149, 5.183, 15.51], ["Hf", 1.255, 2.217, 16.628], ["Hf", 1.213, 10.038, 16.78], ["Hf", 1.162, 7.112, 17.92], ["Hf", -0.41, 4.433, 18.145], ["Hf", 2.817, 1.507, 19.258], ["Hf", -0.398, 9.305, 19.459], ["Hf", -0.411, 6.383, 20.586], ["Hf", 1.196, 3.707, 20.808], ["Hf", 1.204, 0.781, 21.929], ["Hf", 1.197, 8.573, 22.143]], "upper_crystal": {"fills_the_heights_above_A": 22.698, "vectors_A": [[3.1985, 0.0, 0.0], [1.5992, 10.4662, 0.0], [0.0, 4.8666, 1.3356]], "atoms_A": [["Hf", 1.199, 11.988, 19.247], ["Hf", -0.4, 9.311, 19.47]]}}, "run_times": ["r²SCAN relaxation between two leads, in our DFT code (48 atoms): 216 s on 16 vCPUs (Intel Xeon).", "r²SCAN transmission in our DFT code (72 atoms): 7,888 s on 16 vCPUs (Intel Xeon).", "PBEsol transmission in our DFT code (72 atoms): 2,635 s on 16 vCPUs (Intel Xeon).", "LAK transmission in our DFT code (72 atoms): 9,573 s on 16 vCPUs (Intel Xeon).", "PBEsol+SOC transmission in our DFT code (72 atoms): 401 s on one H100."]}